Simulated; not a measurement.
{"formula": "Zr9S2", "space_group": "I4_1/amd", "property": "electric field gradients and quadrupole couplings", "method": {"name": "r²SCAN", "program": "dft", "known_error": "In our tests on 74 crystals, 83 quadrupole couplings of various elements lay typically 10% from the measured ones, and within 25% four times in five, though small ones can be far off."}, "notes": ["The gradients are for atoms at rest. Vzz is the tensor's principal value of largest size. A coupling is the size of eQVzz/h, for the isotope's tabulated quadrupole moment Q (Stone, IAEA, INDC(NDS)-0833, 2021). A site's number counts its element's sites in the structure's order."], "caution": "Some of these results are doubtful; see the notes after them.", "structure": {"origin_choice": 2, "cell": {"a": 9.814, "c": 19.215}, "sites": [["Zr", "8e", 0, 0.25, 0.0089], ["Zr", "16f", 0.1785, 0, 0], ["Zr", "16h", 0, 0.03, 0.8572], ["Zr", "16h", 0, 0.0782, 0.5702], ["Zr", "16h", 0, 0.1039, 0.3009], ["S", "16g", 0.2721, 0.5221, 0.875]], "relaxed_in": "r²SCAN", "starting_structure": "a measured one from the Crystallography Open Database"}, "values": {"sites": {"Zr1": {"Vzz_1e21_V_per_m2": 2.53, "asymmetry": 0.1, "isotope": "91Zr", "quadrupole_coupling_size_MHz": 10.8, "highest_NQR_line_MHz": 3.22}, "Zr2": {"Vzz_1e21_V_per_m2": 10.0, "asymmetry": 0.29, "isotope": "91Zr", "quadrupole_coupling_size_MHz": 42.8, "highest_NQR_line_MHz": 12.6}, "Zr3": {"Vzz_1e21_V_per_m2": -7.65, "asymmetry": 0.25, "isotope": "91Zr", "quadrupole_coupling_size_MHz": 32.5, "highest_NQR_line_MHz": 9.64}, "Zr4": {"Vzz_1e21_V_per_m2": 5.19, "asymmetry": 0.26, "isotope": "91Zr", "quadrupole_coupling_size_MHz": 22.1, "highest_NQR_line_MHz": 6.54}, "Zr5": {"Vzz_1e21_V_per_m2": -4.48, "asymmetry": 0.84, "isotope": "91Zr", "quadrupole_coupling_size_MHz": 19.1, "highest_NQR_line_MHz": 5.18}, "S": {"Vzz_1e21_V_per_m2": 1.82, "asymmetry": 0.66, "Vzz_axis": "at right angles to c", "isotope": "33S", "quadrupole_coupling_size_MHz": 3.05, "highest_NQR_line_MHz": 1.63}}}, "ground_state": {"method": "r²SCAN", "program": "dft", "energy_above_hull_meV_per_atom": 0, "magnetic_order": "none"}, "notes_on_the_results": {"notes": ["By Löwdin's projections, S's p orbital along the axis of Vzz holds 1.49 electrons, and the two across it 1.51 each on average. These counts move charge from anions to cations, so they compare only between sites with like neighbours, and to about 0.03 electron. In our tests an imbalance of under 0.2 electron followed the gradient poorly.", "At Zr1, Zr2, Zr3, Zr4 and Zr5, a coarser mesh of k-points may change the gradient by up to a quarter, or by 0.04 × 10²¹ V/m² where it is small.", "Where the asymmetry is near 1, Vzz's sign and axis say little."]}, "run_times": {"this_property": ["r²SCAN single point with electric field gradients, 2 runs (44 atoms): 26 s (75 k-points) and 30 s (147 k-points) on 16 vCPUs (AMD EPYC).", "r²SCAN single point (44 atoms, 5×5×5 k-mesh): 52 s on 16 vCPUs (AMD EPYC).", "Together these used 29 vCPU-minutes."]}}